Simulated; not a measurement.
{"formula": "V5O12", "space_group": "P2_1/c", "property": "electric field gradients and quadrupole couplings", "method": {"name": "r²SCAN+U (U = 1 eV on V)", "program": "dft", "known_error": "In our tests on 74 crystals, none a known magnet or with a U, 83 quadrupole couplings lay typically 10% from the measured ones, but small ones can be far off, and in four salts with nearly degenerate d orbitals Fe's Mössbauer splittings were mostly 1.6 to 3 times too large."}, "notes": ["The gradients are for atoms at rest. Vzz is the tensor's principal value of largest size. A coupling is the size of eQVzz/h, for the isotope's tabulated quadrupole moment Q (Stone, IAEA, INDC(NDS)-0833, 2021). A site's number counts its element's sites in the structure's order.", "The gradients are those of the magnetic state, whose order, uneven filling of the orbitals or slight distortion can give a site a gradient or an asymmetry that the structure's symmetry forbids. Where it makes a site's atoms differ, the largest is given. An NQR line leaves out the hyperfine field of that order, which would split it.", "The remaining notes are on the crystal's structure and ground state.", "r²SCAN+U can choose the wrong magnetic order, or give one to a crystal that really has none.", "A U can give moments to a compound with one d electron that really has none, as it does the metal SrVO₃, and VO₂, whose ions really pair."], "caution": "Some of these results are doubtful; see the notes after them.", "values": {"sites": {"V1": {"Vzz_1e21_V_per_m2": 2.09, "asymmetry": 0.81, "Vzz_axis": "at 88° to its shortest bond (to O)", "isotope": "51V", "quadrupole_coupling_size_MHz": 2.63, "highest_NQR_line_MHz": 0.524}, "V2": {"Vzz_1e21_V_per_m2": 6.97, "asymmetry": 0.13, "Vzz_axis": "at 15° to its shortest bond (to O)", "isotope": "51V", "quadrupole_coupling_size_MHz": 8.77, "highest_NQR_line_MHz": 1.88}, "V3": {"Vzz_1e21_V_per_m2": 3.24, "asymmetry": 0.47, "Vzz_axis": "towards a neighbouring O", "isotope": "51V", "quadrupole_coupling_size_MHz": 4.07, "highest_NQR_line_MHz": 0.852}, "V4": {"Vzz_1e21_V_per_m2": 3.8, "asymmetry": 0.63, "Vzz_axis": "towards a neighbouring O", "isotope": "51V", "quadrupole_coupling_size_MHz": 4.78, "highest_NQR_line_MHz": 0.982}, "V5": {"Vzz_1e21_V_per_m2": 2.01, "asymmetry": 0.74, "Vzz_axis": "at 67° to its shortest bond (to O)", "isotope": "51V", "quadrupole_coupling_size_MHz": 2.53, "highest_NQR_line_MHz": 0.511}, "O1": {"Vzz_1e21_V_per_m2": 2.81, "asymmetry": 0.63, "isotope": "17O", "quadrupole_coupling_size_MHz": 1.74, "highest_NQR_line_MHz": 0.49}, "O2": {"Vzz_1e21_V_per_m2": 3.12, "asymmetry": 0.34, "isotope": "17O", "quadrupole_coupling_size_MHz": 1.93, "highest_NQR_line_MHz": 0.568}, "O3": {"Vzz_1e21_V_per_m2": 3.46, "asymmetry": 0.56, "isotope": "17O", "quadrupole_coupling_size_MHz": 2.14, "highest_NQR_line_MHz": 0.609}, "O4": {"Vzz_1e21_V_per_m2": 2.96, "asymmetry": 0.98, "isotope": "17O", "quadrupole_coupling_size_MHz": 1.83, "highest_NQR_line_MHz": 0.486}, "O5": {"Vzz_1e21_V_per_m2": 2.57, "asymmetry": 0.79, "isotope": "17O", "quadrupole_coupling_size_MHz": 1.59, "highest_NQR_line_MHz": 0.436}, "O6": {"Vzz_1e21_V_per_m2": 4.21, "asymmetry": 0.28, "isotope": "17O", "quadrupole_coupling_size_MHz": 2.6, "highest_NQR_line_MHz": 0.77}, "O7": {"Vzz_1e21_V_per_m2": 3.74, "asymmetry": 0.43, "isotope": "17O", "quadrupole_coupling_size_MHz": 2.32, "highest_NQR_line_MHz": 0.672}, "O8": {"Vzz_1e21_V_per_m2": 3.61, "asymmetry": 0.87, "isotope": "17O", "quadrupole_coupling_size_MHz": 2.24, "highest_NQR_line_MHz": 0.605}, "O9": {"Vzz_1e21_V_per_m2": 3.35, "asymmetry": 0.92, "isotope": "17O", "quadrupole_coupling_size_MHz": 2.07, "highest_NQR_line_MHz": 0.555}, "O10": {"Vzz_1e21_V_per_m2": 3.96, "asymmetry": 0.18, "isotope": "17O", "quadrupole_coupling_size_MHz": 2.45, "highest_NQR_line_MHz": 0.73}, "O11": {"Vzz_1e21_V_per_m2": 4.38, "asymmetry": 0.01, "isotope": "17O", "quadrupole_coupling_size_MHz": 2.71, "highest_NQR_line_MHz": 0.814}, "O12": {"Vzz_1e21_V_per_m2": 4.1, "asymmetry": 0.04, "isotope": "17O", "quadrupole_coupling_size_MHz": 2.54, "highest_NQR_line_MHz": 0.762}}}, "structure": {"cell": {"a": 8.919, "b": 8.957, "c": 15.287, "beta": 124.99}, "sites": [["V", "4e", 0.0394, 0.1192, 0.1414], ["V", "4e", 0.1311, 0.5316, 0.8751], ["V", "4e", 0.242, 0.6226, 0.1395], ["V", "4e", 0.3861, 0.5238, 0.6297], ["V", "4e", 0.4764, 0.2485, 0.9978], ["O", "4e", 0.0321, 0.2, 0.6677], ["O", "4e", 0.0696, 0.4932, 0.7459], ["O", "4e", 0.0613, 0.5949, 0.1441], ["O", "4e", 0.1953, 0.5713, 0.022], ["O", "4e", 0.1511, 0.5737, 0.4713], ["O", "4e", 0.2283, 0.0919, 0.1349], ["O", "4e", 0.3015, 0.1299, 0.4397], ["O", "4e", 0.302, 0.6935, 0.6648], ["O", "4e", 0.3253, 0.666, 0.9104], ["O", "4e", 0.4273, 0.5071, 0.2415], ["O", "4e", 0.4346, 0.11, 0.0642], ["O", "4e", 0.4947, 0.1713, 0.9033]], "relaxed_in": "r²SCAN+U (U = 1 eV on V)", "starting_structure": "a calculated one from the Materials Project"}, "ground_state": {"method": "r²SCAN+U", "program": "dft", "energy_above_hull_meV_per_atom": 28, "magnetic_order": "ferromagnetic", "kind_of_order_is_decided_in_this_method": false}, "notes_on_the_results": {"notes": ["By Löwdin's projections, V2's d orbitals hold 3.09 electrons, and dxy + dx²−y² − (dxz + dyz)/2 − dz² is +0.51, with z along the axis of Vzz; V3's d orbitals hold 3.22 electrons, and dxy + dx²−y² − (dxz + dyz)/2 − dz² is +0.12, with z along the axis of Vzz; V4's d orbitals hold 3.10 electrons, and dxy + dx²−y² − (dxz + dyz)/2 − dz² is −0.01, with z along the axis of Vzz. These counts move charge from anions to cations, so they compare only between sites with like neighbours, and to about 0.03 electron. A positive imbalance makes Vzz more positive, but uneven p orbitals, which aren't counted, often outweigh it.", "Where the asymmetry is near 1, Vzz's sign and axis say little.", "The remaining notes are on the crystal's structure and ground state.", "The magnetic order is undecided, since the lowest states are too close to rank with confidence.", "The electrons with a U may settle in several states, and this is the lowest that a search found in this cell."]}, "run_times": {"this_property": ["r²SCAN+U single point with electric field gradients (68 atoms, 36 k-points, spin-polarised): 2.7 min on 16 vCPUs (AMD EPYC).", "r²SCAN+U single point (68 atoms, 36 k-points, spin-polarised): 3.4 min on 16 vCPUs (AMD EPYC).", "Together these used 97 vCPU-minutes."]}}